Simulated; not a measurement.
{"title": "SiH₄(g) → SiH₃* + H*, at two bonded surface atoms (bare Si and bare Si) on otherwise H-covered Si(110)", "sort": "dissociative adsorption", "process": "epitaxy on Si from the vapour, or its doping, pretreatment or contamination", "equation": "SiH₄(g) → SiH₃* + H*", "surface": "H-covered Si(110): unreconstructed. Each dangling bond bears H, except at the reacting site. The site is two bonded surface atoms (Si and Si), which are bare. What it costs to uncover a site isn't counted. In the equation, * marks a group on the surface.", "molecules": ["silane"], "series": [{"series": "dissociative adsorption, as the face changes (reaction: SiH₄(g) → SiH₃* + H*; crystal: Si; cover of the other sites: H)", "what_changes": "the face", "here": "(110), at two bonded surface atoms (bare Si and bare Si)"}, {"series": "dissociative adsorption, as the reaction changes (crystal: Si; face: (110); cover of the other sites: H; at two bonded surface atoms (bare Si and bare Si))", "what_changes": "the reaction", "here": "SiH₄(g) → SiH₃* + H*"}, {"series": "dissociative adsorption, as the crystal changes (reaction: SiH₄(g) → SiH₃* + H*; face: (110); cover of the other sites: H; site: two bonded surface atoms)", "what_changes": "the crystal", "here": "Si, at two bonded surface atoms (bare Si and bare Si)"}, {"series": "dissociative adsorption, as the site changes (reaction: SiH₄(g) → SiH₃* + H*; crystal: Si; face: (110); cover of the other sites: H)", "what_changes": "the site", "here": "at two bonded surface atoms (bare Si and bare Si)"}, {"series": "dissociative adsorption, as the site's atoms change (reaction: SiH₄(g) → SiH₃* + H*; crystal: Si; face: (110); cover of the other sites: H; site: two bonded surface atoms)", "what_changes": "the site's atoms", "here": "at two bonded surface atoms (bare Si and bare Si)"}], "method": {"slab": "The slab has 5 atomic layers, and was built at the bulk's r²SCAN+rVV10 lattice constants. Its lowest layer is held, as is the underside's ending of H. The top's reconstruction and cover were chosen, and weren't tested against others. For this record DFT relaxed all but the 24 held atoms of the slab's 82 (Si₆₀H₂₂), in a periodic cell of 11.53 by 10.87 Å at 90° (1.25 nm²) that is 27.5 Å high.", "dft": "Plane-wave PAW DFT in our DFT code, with a cutoff of 510 eV (around which the plane waves fade out), a 2×2 mesh of k-points shifted from Γ by 0.5 and 0.5 of a step, Gaussian smearing of 0.02 eV and a dipole correction. Each gas is one molecule in a box, at the same cutoff. Structures were converged on r²SCAN+rVV10's own forces, to 0.03 eV/Å unless a doubt says otherwise, by our optimiser, in which a learned potential only chooses the next point. Each energy is then a single point with a search for lower electronic states, magnetic ones included. The values in HSE06-D3(BJ), rev-vdW-DF2 and RPBE are such single points on r²SCAN+rVV10's structures, and not those methods' own minima or saddles. RPBE has no dispersion term, so can put a state that dispersion binds, as it does a large adsorbed molecule, far too high.", "search": "Paths were searched with the potential PET-MAD (PET-MAD-S 1.6, learned from r²SCAN without spin), with D3(BJ) added. From 2 choices of reacting atoms it relaxed 104 poses with the bonds half made, tried to climb from 11 of them to saddles, and drove the bonds from 10 other starts, and found 11 paths, repeats included. 3 of the lowest paths were then tried in DFT. The record gives one that runs downhill from the gas if there is one, and otherwise the lowest, preferring those without side reactions. Each saddle has a negative curvature in DFT, and was followed down on both sides. A lower path, or another reaction altogether, may exist. Any barrier between the gas and the path's start wasn't searched for in DFT.", "clusters": "A value “on a cluster” is the slab's in HSE06-D3(BJ), plus the named method's less HSE06-D3(BJ)'s on H16Si7, which is cut from each structure around the reacting atoms, with H on its 10 cut bonds. A gas is its own cluster. Those runs are our DFT code's, all-electron and scalar-relativistic, with the functionals in x2c-TZVPPall with added diffuse functions, and with no counterpoise correction. CCSD(T) is on restricted Hartree–Fock orbitals, with a frozen core and frozen natural orbitals, in x2c-TZVPPall, and MP2 adds the step to x2c-QZVPPall with diffuse functions, without extrapolating. Whatever the cluster leaves out, such as most of a molecule's binding by dispersion, stays the hybrid's. As a test of the cut, the change from r²SCAN+rVV10 to HSE06-D3(BJ) in the barrier differs by 0.02 eV between cluster and slab, or 7% of that value.", "zero_point_terms": "They are harmonic, from the vibrations of 13 atoms at and around the reacting bonds, with all the others held. Each is for r²SCAN+rVV10's own states, and needn't suit a method whose value is between others.", "warnings": "The optimiser's points go through the program's interface for dynamics, which can warn of a trajectory's energy whenever the search jumps to an unrelated structure. A real change of electronic state at a given structure shows against its single point, and is then listed as a doubt."}, "known_errors": ["This sort of step missed our check against measurements. Against 3 measured activation energies of hydrides' and HCl's sticking on Si(001) and Ge(001), with zero-point terms added and the lowest of our mechanisms for each, r²SCAN+rVV10 was off by 0.33 eV on average (98% of their mean size), and too low in each. On the same structures the error was 0.26 eV (77%) in HSE06-D3(BJ), 0.21 eV (62%) in rev-vdW-DF2, 0.19 eV (57%) in RPBE. An apparent activation energy of sticking is only a rough measure of the saddle's energy from the gas.", "In 94 random steps of this kind, a second search with two to four times the tries found a path more than 0.1 eV lower, or one with no barrier, in 6, where barriers averaged 1.0 eV. Six slower ones hadn't ended, and neither search can find a mechanism that wasn't among its routes.", "On our structures, mostly of non-metals, VASP's single points repeated 133 of r²SCAN+rVV10's barriers to 0.008 eV on average (1% of their mean size), and 159 reaction energies to 0.012 eV (1%). A finer k-mesh moved such values by under 0.01 eV on average (under 1%), and by 0.17 eV at most.", "Energies are electronic ones, extrapolated to no smearing, with no zero-point, thermal or entropy terms and no spin–orbit coupling. They hold for this slab and coverage, and the slab's size wasn't varied for this case."], "reacting_bonds": {"site_and_mechanism": "SiH₃ goes to a surface Si atom and H to the other", "bonds_to_form": ["Si83–Si2", "H84–Si5"], "bonds_to_break": ["Si83–H84"]}, "outcome": "One saddle was found on the path.", "values": [{"quantity": "barrier", "definition": "The energy of the saddle less that of the path's start.", "eV": {"r²SCAN+rVV10": 0.33, "CCSD(T) on a cluster": 0.47, "HSE06-D3(BJ)": 0.36, "rev-vdW-DF2": 0.42, "RPBE": 0.34, "ωB97M-V on a cluster": 0.48}, "agreement": "The slab's 3 methods with dispersion span 0.09 eV, or 27% of r²SCAN+rVV10's value.", "zero_point_term_to_add_eV": {"r²SCAN+rVV10": -0.01}}, {"quantity": "saddle's energy from the gas", "definition": "The energy of the saddle less that of the reactants apart. It's negative where the saddle lies below the gas's level.", "eV": {"r²SCAN+rVV10": -0.03, "CCSD(T) on a cluster": 0.15, "HSE06-D3(BJ)": -0.1, "rev-vdW-DF2": 0.09, "RPBE": 0.48, "ωB97M-V on a cluster": 0.08}, "agreement": "The slab's 3 methods with dispersion disagree on the sign, and span 0.19 eV.", "zero_point_term_to_add_eV": {"r²SCAN+rVV10": 0.04}}, {"quantity": "reverse barrier", "definition": "The energy of the saddle less that of the path's end.", "eV": {"r²SCAN+rVV10": 2.33, "CCSD(T) on a cluster": 2.51, "HSE06-D3(BJ)": 2.34, "rev-vdW-DF2": 2.21, "RPBE": 2.16, "ωB97M-V on a cluster": 2.43}, "agreement": "The slab's 3 methods with dispersion span 0.13 eV, or 6% of r²SCAN+rVV10's value.", "zero_point_term_to_add_eV": {"r²SCAN+rVV10": -0.03}}, {"quantity": "largest rise", "definition": "Each method's own largest rise from one state to a later one, between the reactants and the products, among the states that it calculated. In r²SCAN+rVV10 it's from the path's start to the saddle.", "eV": {"r²SCAN+rVV10": 0.33, "CCSD(T) on a cluster": 0.47, "HSE06-D3(BJ)": 0.36, "rev-vdW-DF2": 0.42, "RPBE": 0.48, "ωB97M-V on a cluster": 0.48}, "agreement": "The slab's 3 methods with dispersion span 0.09 eV, or 27% of r²SCAN+rVV10's value.", "zero_point_term_to_add_eV": {"r²SCAN+rVV10": -0.01}}, {"quantity": "adsorption energy", "definition": "The energy of the path's start less that of the reactants apart. It's negative where the gas binds, before it reacts. Only places near the reacting sites were searched.", "eV": {"r²SCAN+rVV10": -0.36, "CCSD(T) on a cluster": -0.32, "HSE06-D3(BJ)": -0.46, "rev-vdW-DF2": -0.33, "RPBE": 0.14, "ωB97M-V on a cluster": -0.4}, "agreement": "The slab's 3 methods with dispersion agree on the sign, and span 0.13 eV, or 36% of r²SCAN+rVV10's value. RPBE, without dispersion, has the opposite sign to r²SCAN+rVV10.", "zero_point_term_to_add_eV": {"r²SCAN+rVV10": 0.05}}, {"quantity": "reaction energy", "definition": "The energy of the path's end less that of the reactants apart. It's negative where the step releases energy. The product is the minimum in which this path ends, and may not be the lowest.", "eV": {"r²SCAN+rVV10": -2.36, "CCSD(T) on a cluster": -2.35, "HSE06-D3(BJ)": -2.44, "rev-vdW-DF2": -2.13, "RPBE": -1.68, "ωB97M-V on a cluster": -2.35}, "agreement": "The slab's 3 methods with dispersion agree on the sign, and span 0.31 eV, or 13% of r²SCAN+rVV10's value. RPBE, without dispersion, has the same sign as r²SCAN+rVV10.", "zero_point_term_to_add_eV": {"r²SCAN+rVV10": 0.07}}], "rate_constants": {"about": "log₁₀ of rates in s⁻¹ over one saddle at one site, by harmonic transition-state theory. Each takes its method's energies, and r²SCAN+rVV10's quantum vibrations of the atoms that the zero-point terms cover, with those under 50 cm⁻¹ raised to that. The spread is that of the methods with dispersion. It isn't the whole error, since tunnelling, other paths, anharmonic motion and the other atoms' entropy are left out. None is given where a barrier is too low for the theory, or from a molecule that the method binds by under 3kT. They haven't been checked against measurements, and aren't rates of growth or etching.", "tables": [{"of": "From the gas over the saddle. It's for a free site and an ideal gas at 1 Torr, and holds while adsorbed molecules mostly desorb again. None is given where they would mostly fill the site.", "rates": [{"celsius": 400, "log10_per_second": {"r²SCAN+rVV10": 2.2, "CCSD(T) on a cluster": 0.9, "HSE06-D3(BJ)": 2.8, "rev-vdW-DF2": 1.3, "RPBE": -1.6, "ωB97M-V on a cluster": 1.4}, "spread_in_decades": 1.9}, {"celsius": 600, "log10_per_second": {"r²SCAN+rVV10": 2.3, "CCSD(T) on a cluster": 1.3, "HSE06-D3(BJ)": 2.8, "rev-vdW-DF2": 1.7, "RPBE": -0.6, "ωB97M-V on a cluster": 1.7}, "spread_in_decades": 1.5}, {"celsius": 800, "log10_per_second": {"r²SCAN+rVV10": 2.5, "CCSD(T) on a cluster": 1.6, "HSE06-D3(BJ)": 2.8, "rev-vdW-DF2": 1.9, "RPBE": 0.1, "ωB97M-V on a cluster": 2.0}, "spread_in_decades": 1.2}, {"celsius": 1000, "log10_per_second": {"r²SCAN+rVV10": 2.6, "CCSD(T) on a cluster": 1.9, "HSE06-D3(BJ)": 2.9, "rev-vdW-DF2": 2.1, "RPBE": 0.6, "ωB97M-V on a cluster": 2.1}, "spread_in_decades": 1.0}]}, {"of": "From the path's start over the saddle. The molecule can desorb instead, so this doesn't rank gases by how readily they react.", "rates": [{"celsius": 400, "log10_per_second": {"r²SCAN+rVV10": 9.5, "CCSD(T) on a cluster": 8.5, "HSE06-D3(BJ)": 9.3, "rev-vdW-DF2": 8.9, "RPBE": null, "ωB97M-V on a cluster": 8.4}, "spread_in_decades": 1.1}, {"celsius": 600, "log10_per_second": {"r²SCAN+rVV10": 10.1, "CCSD(T) on a cluster": 9.3, "HSE06-D3(BJ)": 9.9, "rev-vdW-DF2": 9.6, "RPBE": null, "ωB97M-V on a cluster": 9.2}, "spread_in_decades": 0.9}, {"celsius": 800, "log10_per_second": {"r²SCAN+rVV10": 10.4, "CCSD(T) on a cluster": null, "HSE06-D3(BJ)": 10.3, "rev-vdW-DF2": 10.0, "RPBE": null, "ωB97M-V on a cluster": 9.7}}, {"celsius": 1000, "log10_per_second": {"r²SCAN+rVV10": null, "CCSD(T) on a cluster": null, "HSE06-D3(BJ)": 10.5, "rev-vdW-DF2": null, "RPBE": null, "ωB97M-V on a cluster": 10.1}}]}, {"of": "Backwards from the path's end over the saddle.", "rates": [{"celsius": 400, "log10_per_second": {"r²SCAN+rVV10": -4.6, "CCSD(T) on a cluster": -5.9, "HSE06-D3(BJ)": -4.6, "rev-vdW-DF2": -3.7, "RPBE": -3.3, "ωB97M-V on a cluster": -5.3}, "spread_in_decades": 2.2}, {"celsius": 600, "log10_per_second": {"r²SCAN+rVV10": -0.6, "CCSD(T) on a cluster": -1.6, "HSE06-D3(BJ)": -0.7, "rev-vdW-DF2": 0.1, "RPBE": 0.4, "ωB97M-V on a cluster": -1.2}, "spread_in_decades": 1.7}, {"celsius": 800, "log10_per_second": {"r²SCAN+rVV10": 1.9, "CCSD(T) on a cluster": 1.1, "HSE06-D3(BJ)": 1.8, "rev-vdW-DF2": 2.4, "RPBE": 2.7, "ωB97M-V on a cluster": 1.4}, "spread_in_decades": 1.3}, {"celsius": 1000, "log10_per_second": {"r²SCAN+rVV10": 3.6, "CCSD(T) on a cluster": 2.9, "HSE06-D3(BJ)": 3.6, "rev-vdW-DF2": 4.1, "RPBE": 4.3, "ωB97M-V on a cluster": 3.2}, "spread_in_decades": 1.2}]}]}, "notes": ["HSE06-D3(BJ)'s values, and those on a cluster that build on them, are less sure, since the program warned of the path's start and the saddle (dispersion reference change)."], "states": {"about": "All of these are r²SCAN+rVV10's, unless a key names another method. An atom's number is its place in the cell, and a bonded neighbour is any atom within about 1.3 times the sum of the covalent radii, which at a saddle can be a mere contact. Energies count from the surface before the step, with any arriving gas far away. An imaginary wavenumber is from DFT's curvature along a direction that the optimiser's model gave, so its size is a lower limit. Stiff vibrations are the harmonic ones above 1300 cm⁻¹, of the atoms around the reacting bonds alone. Bader's charges are left out where their basins were doubtful, and on a slab with covalent bonds between like atoms, where their signs can mislead. Löwdin's are on another scale, and are too positive by the electrons that their orbitals miss, as their mean shows. A slab's gap and edges are those of the whole thin slab at its k-points, surface states and underside included, so they aren't the material's own. Those points omit Γ, so they can overstate even the slab's gap, and serve only to compare states. Where a molecule has no bound empty level, its LUMO is a state of its box. The dipole is the whole cell's, and is positive where its positive end is on top.", "in_order": [{"state": "the surface before the step", "is": "a minimum", "stiff_vibrations_per_cm": [2136, 2160], "bonded_neighbours_Å": {"Si2": "Si5 2.28, Si4 2.37, Si14 2.41", "Si5": "Si2 2.28, Si17 2.32, Si3 2.34"}, "loewdin_charges_e": {"Si2": -0.14, "Si5": 0.22, "mean of all atoms": 0.04}, "gap_eV": {"r²SCAN+rVV10": 1.0, "HSE06-D3(BJ)": 1.41}, "band_edges_from_the_vacuum_eV": {"r²SCAN+rVV10": {"highest_filled": -5.14, "lowest_empty": -4.15}, "HSE06-D3(BJ)": {"highest_filled": -5.35, "lowest_empty": -3.94}}, "dipole_e_Å": -0.07}, {"state": "the arriving gas", "is": "a molecule of SiH₄", "lengths_Å": {"Si83–H84": 1.48}, "stiff_vibrations_per_cm": [2237, 2242, 2243, 2244], "bonded_neighbours_Å": {"Si83": "H86 1.48, H85 1.48, H84 1.48, H87 1.48", "H84": "Si83 1.48"}, "loewdin_charges_e": {"Si83": 0.56, "H84": -0.08, "mean of all atoms": 0.05}, "homo_lumo_gap_eV": {"r²SCAN+rVV10": 8.81, "HSE06-D3(BJ)": 9.0}}, {"state": "the path's start", "is": "a minimum", "energy_eV": -0.36, "lengths_Å": {"Si83–Si2": 3.72, "H84–Si5": 1.87, "Si83–H84": 1.54}, "stiff_vibrations_per_cm": [1879, 2123, 2150, 2235, 2270, 2287], "bonded_neighbours_Å": {"Si2": "Si5 2.32, Si4 2.38, Si14 2.40", "Si5": "H84 1.87, Si2 2.32, Si17 2.34, Si3 2.35", "Si83": "H85 1.47, H86 1.48, H87 1.48, H84 1.54", "H84": "Si83 1.54, Si5 1.87"}, "loewdin_charges_e": {"Si2": -0.21, "Si5": 0.24, "Si83": 0.64, "H84": -0.09, "mean of all atoms": 0.04}, "gap_eV": {"r²SCAN+rVV10": 1.41, "HSE06-D3(BJ)": 1.84}, "dipole_e_Å": 0.23}, {"state": "the saddle", "is": "a saddle", "energy_eV": -0.03, "lengths_Å": {"Si83–Si2": 2.84, "H84–Si5": 1.6, "Si83–H84": 1.72}, "angles_deg": {"H84–Si83–Si2": 78, "Si83–H84–Si5": 108}, "imaginary_wavenumber_per_cm": 205, "stiff_vibrations_per_cm": [1712, 2130, 2134, 2148, 2220, 2261], "bonded_neighbours_Å": {"Si2": "Si5 2.33, Si4 2.36, Si14 2.36, Si83 2.84", "Si5": "H84 1.60, Si2 2.33, Si17 2.35, Si3 2.36, Si83 2.69", "Si83": "H85 1.48, H86 1.48, H87 1.50, H84 1.72, Si5 2.69, Si2 2.84", "H84": "Si5 1.60, Si83 1.72"}, "loewdin_charges_e": {"Si2": -0.21, "Si5": 0.2, "Si83": 0.65, "H84": -0.04, "mean of all atoms": 0.04}, "gap_eV": {"r²SCAN+rVV10": 1.64, "HSE06-D3(BJ)": 2.05}, "dipole_e_Å": 0.12}, {"state": "the path's end", "is": "a minimum", "energy_eV": -2.36, "lengths_Å": {"Si83–Si2": 2.36, "H84–Si5": 1.5, "Si83–H84": 3.72}, "stiff_vibrations_per_cm": [2142, 2149, 2153, 2195, 2207, 2235], "bonded_neighbours_Å": {"Si2": "Si5 2.35, Si4 2.35, Si83 2.36, Si14 2.36", "Si5": "H84 1.50, Si17 2.34, Si2 2.35, Si3 2.35", "Si83": "H86 1.48, H87 1.49, H85 1.49, Si2 2.36", "H84": "Si5 1.50"}, "loewdin_charges_e": {"Si2": -0.01, "Si5": 0.14, "Si83": 0.4, "H84": -0.05, "mean of all atoms": 0.04}, "gap_eV": {"r²SCAN+rVV10": 2.05, "HSE06-D3(BJ)": 2.48}, "dipole_e_Å": -0.02}]}, "structures": {"about": "Positions in Å of the reacting groups and the atoms that hold them, with the vacuum along +z. The slab is periodic in its plane, so two bonded atoms may be printed a cell apart. The minima and saddles are r²SCAN+rVV10's.", "the path's start": "Si2 3.78 1.14 15.20; Si3 7.67 1.35 14.83; Si4 1.99 2.66 14.86; Si5 5.59 2.43 14.56; Si14 3.87 0.06 13.06; Si17 5.75 4.11 12.94; Si83 5.52 3.58 17.40; H84 5.80 3.73 15.89; H85 4.06 3.50 17.56; H86 6.23 2.38 17.85; H87 6.09 4.82 17.99", "the saddle": "Si2 3.79 1.19 15.09; Si3 7.69 1.35 14.83; Si4 1.98 2.68 14.86; Si5 5.65 2.52 14.63; Si14 3.84 0.01 13.04; Si17 5.77 4.14 12.93; Si83 5.19 2.35 17.27; H84 5.65 3.39 15.98; H85 3.83 2.81 17.63; H86 5.60 0.99 17.66; H87 6.16 3.24 17.98", "the path's end": "Si2 3.85 1.37 14.91; Si3 7.69 1.37 14.87; Si4 1.93 2.72 14.87; Si5 5.77 2.73 14.86; Si14 3.85 -0.01 13.00; Si17 5.77 4.09 12.96; Si83 4.01 0.46 17.08; H84 5.77 3.59 16.08; H85 3.26 1.39 17.97; H86 3.47 -0.91 17.26; H87 5.44 0.47 17.50"}, "run_times": ["relaxations with the learned potential PET-MAD and D3(BJ) (82 atoms): 29 s on 8 vCPUs (AMD EPYC).", "search for the step's paths with the learned potential PET-MAD and D3(BJ) (87 atoms): 1,329 s on 16 vCPUs (AMD EPYC).", "r²SCAN+rVV10 relaxation in our DFT code, with the learned potential PET-MAD choosing the steps, 3 runs (82 to 87 atoms): 39 to 97 s each on 16 vCPUs (AMD EPYC).", "r²SCAN+rVV10 single point in our DFT code, with a search for lower electronic states, 6 runs (82 to 87 atoms): 45 to 81 s each on 16 vCPUs (AMD EPYC).", "r²SCAN+rVV10 relaxation of a molecule in our DFT code, with the learned potential PET-MAD choosing the steps (5 atoms): 19 s on 8 vCPUs (AMD EPYC).", "r²SCAN+rVV10 single point of a molecule in our DFT code, with a search for lower electronic states (5 atoms): 20 s on 8 vCPUs (AMD EPYC).", "r²SCAN+rVV10 search for saddles and their ends in our DFT code, with the learned potential PET-MAD choosing the steps (87 atoms): 414 s on 16 vCPUs (AMD EPYC).", "rev-vdW-DF2 single point of a molecule in our DFT code, with a search for lower electronic states (5 atoms): 10 s on 8 vCPUs (AMD EPYC).", "RPBE single point of a molecule in our DFT code, with a search for lower electronic states (5 atoms): 6 s on 8 vCPUs (AMD EPYC).", "HSE06-D3(BJ) single point of a molecule in our DFT code, with a search for lower electronic states (5 atoms): 15 s on 8 vCPUs (AMD EPYC).", "rev-vdW-DF2 single point in our DFT code, with a search for lower electronic states (82 atoms): 45 s on 16 vCPUs (AMD EPYC).", "RPBE single point in our DFT code, with a search for lower electronic states (82 atoms): 38 s on 16 vCPUs (AMD EPYC).", "HSE06-D3(BJ) single point in our DFT code, with a search for lower electronic states (82 atoms): 13 s on one H200.", "rev-vdW-DF2 single points on 3 structures in our DFT code, with a search for lower electronic states (87 atoms): 125 s on 16 vCPUs (AMD EPYC).", "RPBE single points on 3 structures in our DFT code, with a search for lower electronic states (87 atoms): 85 s on 16 vCPUs (AMD EPYC).", "HSE06-D3(BJ) single points on 3 structures in our DFT code, with a search for lower electronic states (87 atoms): 49 s on one H200.", "r²SCAN+rVV10 force constants by finite differences in our DFT code, 4 runs (82 to 87 atoms): 237 to 461 s each on 16 vCPUs (AMD EPYC).", "r²SCAN+rVV10 force constants by finite differences in our DFT code (5 atoms): 48 s on 8 vCPUs (AMD EPYC).", "single points of a molecule or a capped cluster in HSE06-D3(BJ), ωB97M-V, r²SCAN+rVV10, in a triple-zeta basis, in our DFT code, 5 runs (5 to 23 atoms): 3 to 15 s each on 8 vCPUs (AMD EPYC).", "CCSD(T) of a molecule or a capped cluster in a triple-zeta basis, with MP2 in a quadruple-zeta one, in our DFT code, 4 runs (18 to 23 atoms): 57 to 138 s each on 16 vCPUs (AMD EPYC).", "CCSD(T) of a molecule or a capped cluster in a triple-zeta basis, with MP2 in a quadruple-zeta one, in our DFT code (5 atoms): 4 s on 8 vCPUs (AMD EPYC)."]}